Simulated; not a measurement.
{"formula": "C36H34N2", "space_group": "P-1", "property": "spin–orbit splittings at the band edges", "method": {"name": "r²SCAN with spin–orbit coupling", "program": "dft", "known_error": "In our tests on 11 semiconductors with no atom heavier than tellurium, r²SCAN's split-off energies were typically 5% under the measured ones (in Carrier and Wei, arXiv:cond-mat/0403409), while its gaps are usually too narrow, and its spin splittings have had only one test against measurement (Sakano et al., arXiv:1205.3005)."}, "notes": ["The bands, and so the gap, were made self-consistent with spin–orbit coupling, with no atom moved.", "The crystal has an inversion, which with time reversal keeps every level twofold, so no band's spins are split.", "Coordinates of k are in the reciprocal axes of the conventional cell.", "The remaining notes are on the crystal's structure and ground state.", "In a crystal of molecules, the gap in r²SCAN+rVV10 was typically 35 to 45% narrower than by G₀W₀ in our tests."], "structure": {"cell": {"a": 6, "b": 11.387, "c": 11.652, "alpha": 119.7, "beta": 105.06, "gamma": 93.46}, "sites": [["C", "2i", 0.0127, 0.1545, 0.2501], ["C", "2i", 0.0215, 0.8399, 0.5457], ["C", "2i", 0.0955, 0.8083, 0.6487], ["C", "2i", 0.1666, 0.0947, 0.4575], ["C", "2i", 0.1994, 0.0857, 0.2501], ["C", "2i", 0.2218, 0.7544, 0.1078], ["C", "2i", 0.2326, 0.6499, 0.1364], ["C", "2i", 0.2773, 0.0589, 0.3577], ["C", "2i", 0.3094, 0.049, 0.143], ["C", "2i", 0.3135, 0.5365, 0.7663], ["C", "2i", 0.3358, 0.1215, 0.078], ["C", "2i", 0.3466, 0.3044, 0.8054], ["C", "2i", 0.3538, 0.1975, 0.831], ["C", "2i", 0.373, 0.5458, 0.3413], ["C", "2i", 0.4303, 0.8324, 0.126], ["C", "2i", 0.4494, 0.505, 0.2129], ["C", "2i", 0.448, 0.6185, 0.1808], ["C", "2i", 0.4719, 0.055, 0.9931], ["H", "2i", 0.0516, 0.8247, 0.8325], ["H", "2i", 0.1098, 0.8136, 0.4685], ["H", "2i", 0.0535, 0.7761, 0.0711], ["H", "2i", 0.0695, 0.589, 0.1212], ["H", "2i", 0.1763, 0.3244, 0.7697], ["H", "2i", 0.1802, 0.4525, 0.6696], ["H", "2i", 0.192, 0.1337, 0.8134], ["H", "2i", 0.2422, 0.7576, 0.6523], ["H", "2i", 0.2016, 0.574, 0.3289], ["H", "2i", 0.2286, 0.0726, 0.5391], ["H", "2i", 0.2703, 0.2133, 0.0976], ["H", "2i", 0.25, 0.5628, 0.854], ["H", "2i", 0.3159, 0.4144, 0.1215], ["H", "2i", 0.3587, 0.4595, 0.3579], ["H", "2i", 0.3304, 0.627, 0.7567], ["H", "2i", 0.4267, 0.0109, 0.3639], ["H", "2i", 0.5038, 0.6346, 0.4352], ["N", "2i", 0.4268, 0.94, 0.0982]], "relaxed_in": "r²SCAN+rVV10", "starting_structure": "a measured one from the Crystallography Open Database"}, "values": {"r²SCAN_gap_without_the_coupling_eV": 2.32, "r²SCAN_gap_with_the_coupling_eV": 2.32, "valence_top_at": "Γ", "conduction_bottom_at": "near k = (0.17, 0, −0.5)", "valence_spin_splitting_meV": 0, "valence_spin_splitting_coefficient_α_eV_Å": 0, "conduction_spin_splitting_meV": 0, "conduction_spin_splitting_coefficient_α_eV_Å": 0}, "ground_state": {"method": "r²SCAN+rVV10", "program": "dft", "energy_above_hull_meV_per_atom": 148, "magnetic_order": "none"}, "notes_on_the_results": {"notes": ["Without the coupling, neither edge is a threefold level that lies clear of the other bands, so no split-off energy is given.", "The remaining notes are on the crystal's structure and ground state.", "Its volume ends 8% smaller than in the measured structure from which it began. The calculation leaves out thermal and zero-point expansion."]}, "run_times": {"this_property": ["r²SCAN single point, 2 runs (72 atoms): 9 s (16 k-points) and 14 s (72 k-points) on 16 vCPUs (AMD EPYC).", "r²SCAN single point with band energies, 2 runs (72 atoms, 16 k-points): 27 s (bands at 53 k-points) and 40 s (bands at 81 k-points) on 16 vCPUs (Intel Xeon).", "r²SCAN+SOC single point with band energies (72 atoms, 16 k-points, with a search for the band edges over many further k-points): 17 s on 16 vCPUs (AMD EPYC).", "Together these used 29 vCPU-minutes."]}}